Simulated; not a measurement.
{"formula": "Te", "space_group": "P3_121", "property": "a dopant's or impurity's charge states, levels and formation energy", "of": {"defect": "Sb on Te's site"}, "series": ["Guests on Te's site in Te (P3_121)", "Sb on Te's site in different crystals"], "results": {"r²SCAN+rVV10": {"method": {"name": "r²SCAN+rVV10 supercell at one k-point, searched from several starting structures in PBEsol, corrected for its size, and set against HSE06's band edges, with the energies of the states that are stable or nearly so from a larger supercell of 117 atoms at four k-points", "program": "VASP 6.6.1 for the supercells and the alignment of the band edges, and our DFT code for the host's permittivities, gap in HSE06 and competing phases, with our own scripts for the search, the relaxations and the size correction", "known_error": "As it's run here, 23 levels of single acceptors were 0.20 eV from measured ones on average, or 48% of their mean depth, and mostly too deep. It gave no value for 1 more, which may be the harder ones. For impurities of all sorts it missed our pass mark in Ge, since it lacked over a fifth of the levels and it often mistook the change from one guest to another: 29 levels were 24% of the gap off on average, and mostly too high. The tests of the method as it's run here weren't blind: the calculation, and our rules for which values count, were refined after results on those cases had been seen, though nothing was fitted to them. With earlier builds and no larger supercell, a blind test missed our pass mark on 15 acceptors, whose depths were 0.20 eV from measured ones on average (75% of the mean depth), and mostly too large. Formation energies were checked only for 8 interstitial 3d metals in Si, and were 0.43 eV (16%) from measured ones on average, and mostly too low.", "formation_energies": "They are VASP's, all raised by 0.03 eV, which is our DFT code's difference from it on single points at a charge of −1, each with its own elements. That is because VASP's PAW files here are lighter."}, "values": {"host_band_gap_in_HSE06_eV": 0.61, "stable_charges": [0, -1], "transition_levels": [{"charges": "0/-1", "rests_on": "a hydrogen-like model with r²SCAN's band mass", "above_valence_band_eV": 0.0, "below_conduction_band_eV": 0.61, "kind": "shallow acceptor"}], "formation_energy_with_fermi_level_at_valence_band_top_eV": {"0": 0.78, "-1": 0.78}, "formation_energy_with_fermi_level_in_mid_gap_eV": 0.47, "growth_for_these_energies": {"favours_the_defect": "most", "chemical_potentials_from_elements_at_0_K_eV": {"Sb": -0.33, "Te": 0.0}, "in_equilibrium_with": ["solid Sb₂Te₃ from the Materials Project"]}}, "bader_charges": {"method": "Bader's partition of r²SCAN+rVV10's density in our DFT code, on VASP's structures and spins, in units of e. They are usually much smaller than formal charges.", "by_the_cell's_charge": {"−1": {"guest": 0.33, "atom_that_it_replaces": 0.02, "nearest_neighbours": [{"element": "Te", "count": 6, "mean_charge": -0.09, "in_the_perfect_crystal": -0.01}]}}}, "second_code": {"method": "Our DFT code repeated the stable states in r²SCAN+rVV10 as single points on VASP's structures and spins, with its own PAW files and its own energies of the elements. It then searched each for a lower electronic state, with the spin free and the atoms held. The structures, the band edges, any change in a larger supercell and any hydrogen-like estimate are taken from the first calculation, so those aren't checked.", "formation_energy_from_the_elements_in_mid_gap": {"VASP_eV": 0.12, "dft_eV": 0.14, "difference_as_percent": 21.8}, "search_by_charge": {"−1": "It found no state more than 0.05 eV lower."}}}, "HSE06": {"method": {"name": "HSE06 supercell at one k-point, with the atoms relaxed from where r²SCAN+rVV10 left them after a search in PBEsol, and corrected for its size, with r²SCAN+rVV10's changes of energy in a larger supercell of 117 atoms at four k-points", "program": "Our DFT code, after the semilocal runs in VASP 6.6.1, with our own scripts for the search, the relaxations and the size correction", "known_error": "As it's run here, 22 levels of single acceptors were 0.12 eV from measured ones on average, or 29% of their mean depth. It gave no value for 2 more, which may be the harder ones. For impurities of all sorts it missed our pass mark in Ge, since it lacked over a fifth of the levels and it often mistook the change from one guest to another: 30 levels were 24% of the gap off on average, and mostly too high. The tests of the method as it's run here weren't blind: the calculation, and our rules for which values count, were refined after results on those cases had been seen, though nothing was fitted to them."}, "values": {"host_band_gap_eV": 0.61, "stable_charges": [0, -1], "transition_levels": [{"charges": "0/-1", "rests_on": "a hydrogen-like model with r²SCAN's band mass", "above_valence_band_eV": 0.0, "below_conduction_band_eV": 0.61, "kind": "shallow acceptor"}]}}, "DD-RSH-CAM": {"method": {"name": "DD-RSH-CAM supercell at one k-point, with the atoms relaxed from where r²SCAN+rVV10 left them after a search in PBEsol, and corrected for its size, with r²SCAN+rVV10's changes of energy in a larger supercell of 117 atoms at four k-points", "program": "Our DFT code, after the semilocal runs in VASP 6.6.1, with our own scripts for the search, the relaxations and the size correction", "known_error": "As it's run here, 20 levels of single acceptors were 0.53 eV from measured ones on average, or 122% of their mean depth, and mostly too deep. We count that as a miss. It gave no value for 4 more, which may be the harder ones. For impurities of all sorts it missed our pass mark in Ge, since it lacked over a fifth of the levels and it often mistook the change from one guest to another: 30 levels were 23% of the gap off on average, and mostly too high. The tests of the method as it's run here weren't blind: the calculation, and our rules for which values count, were refined after results on those cases had been seen, though nothing was fitted to them."}, "values": {"host_band_gap_eV": 0.41, "stable_charges": [0, -1], "transition_levels": [{"charges": "0/-1", "rests_on": "a hydrogen-like model with r²SCAN's band mass", "above_valence_band_eV": 0.0, "below_conduction_band_eV": 0.41, "kind": "shallow acceptor"}]}}}, "agreement": "The functionals r²SCAN+rVV10, HSE06 and DD-RSH-CAM agree that this defect can turn negative (an acceptor level), and that it is stable at a charge of 0 and −1. A level counts here however deep it is, and needn't dope the crystal. The one level that can be compared is (0/−1): r²SCAN+rVV10, HSE06 and DD-RSH-CAM make it shallow by the same hydrogen-like model, and differ by under 1% of the gap. These results aren't independent: the hybrids start from r²SCAN+rVV10's structures and spins, or from each other's, and try no other charge, and r²SCAN+rVV10 takes HSE06's band edges.", "formation_energy_from_the_elements_in_mid_gap": {"about": "The guest comes from its element at 0 K, and any atom that it replaces returns to its own, so no compound limits their chemical potentials. The Fermi level is in the middle of HSE06's gap, and each method has its own lowest charge there. The elements have r²SCAN's structures and magnetic orders in each method, but for weak moments and moves worth under 0.05 eV, and any change that r²SCAN found in a larger supercell is added in each. Unless it's noted otherwise, the r²SCAN and rev-vdW-DF2 values are VASP's, shifted by our DFT code's difference from it on single points in r²SCAN. The HSE06 value comes from the same code and supercells as its levels, with no dispersion forces. The rev-vdW-DF2 value comes from single points in VASP on r²SCAN's structures and spins, at each charge within 0.5 eV of the lowest in r²SCAN. HSE06's and rev-vdW-DF2's formation energies haven't been checked against measurements.", "r²SCAN+rVV10": {"program": "VASP, shifted towards our DFT code", "charge": -1, "energy_eV": 0.14}, "HSE06": {"program": "our DFT code", "charge": -1, "energy_eV": 0.14, "by_charge_with_fermi_level_at_valence_band_top_eV": {"−1": 0.45}}, "rev-vdW-DF2": {"program": "VASP, shifted towards our DFT code", "charge": -1, "energy_eV": 0.15}, "agreement": {"on_the_sign": "they agree", "spread_eV": 0.01, "spread_as_percent_of_the_mean_size": 7}}, "explaining_quantities": {"about": "These are for the first supercell, and the charges that came out stable, except those whose energy is only an estimate. Each functional relaxes from the last one's structure, and stops once it's predicted to gain under 8 meV more (16 in r²SCAN, after its first step), so distances may be a few hundredths of an Å off its own minimum, or still the last one's. One k-point can split bonds that should be equal, by as much as 6% for a soft centre in a narrow gap, and so a splitting of that size doesn't show a real distortion. A guest's move off its site may be false too. Orbitals are Kohn–Sham ones at the supercell's one k-point, which misses the band edges, and count from that functional's own valence-band top with no correction for the cell's charge, so they aren't transition levels. The nearest atoms needn't all be bonded.", "host_band_edges_on_r²SCAN+rVV10's_structure_with_the_mean_potentials_aligned": {"r²SCAN+rVV10": {"valence_band_top_eV": 0.0, "conduction_band_bottom_eV": 0.29}, "HSE06": {"valence_band_top_eV": -0.22, "conduction_band_bottom_eV": 0.39}}, "host_static_permittivity_in_r²SCAN_principal_values": [36.9, 36.9, 52.2], "r²SCAN+rVV10": {"moments_and_shares": "within VASP's atomic spheres", "nearest_atoms_of_the_replaced_atom_Å": {"Te": [2.82, 2.87, 3.46, 3.48, 3.5, 3.5]}, "by_charge": {"-1": {"no_atom_moved_in_this_functional": true, "nearest_atoms_Å": {"Te": [2.86, 2.88, 3.19, 3.22, 3.41, 3.42]}, "guest_off_its_site_Å": 0.14, "largest_move_of_a_host_atom_Å": 0.25, "the_cell's_moment_μB": 0, "highest_filled_orbital": {"eV": -0.27, "percent_on_the_guest": 5}, "lowest_empty_orbital": {"eV": 0.63, "percent_on_the_guest": 1}}}}, "HSE06": {"moments_and_shares": "Hirshfeld's and Voronoi's, in our DFT code", "nearest_atoms_of_the_replaced_atom_Å": {"Te": [2.79, 2.83]}, "by_charge": {"-1": {"nearest_atoms_Å": {"Te": [2.84, 2.87, 3.19, 3.21, 3.44, 3.44]}, "guest_off_its_site_Å": 0.16, "largest_move_of_a_host_atom_Å": 0.29, "the_cell's_moment_μB": 0, "highest_filled_orbital": {"eV": -0.27, "percent_on_the_guest": 5}, "lowest_empty_orbital": {"eV": 1.11, "percent_on_the_guest": 2}}}}, "DD-RSH-CAM": {"moments_and_shares": "Hirshfeld's and Voronoi's, in our DFT code", "nearest_atoms_of_the_replaced_atom_Å": {"Te": [2.81, 2.86, 3.47, 3.49, 3.51, 3.51]}, "by_charge": {"-1": {"nearest_atoms_Å": {"Te": [2.86, 2.89, 3.18, 3.2, 3.42, 3.43]}, "guest_off_its_site_Å": 0.15, "largest_move_of_a_host_atom_Å": 0.28, "the_cell's_moment_μB": 0, "highest_filled_orbital": {"eV": -0.28, "percent_on_the_guest": 5}, "lowest_empty_orbital": {"eV": 0.82, "percent_on_the_guest": 2}}}}}, "structure": {"host": {"relaxed_in": "r²SCAN+rVV10", "relaxed_by": "our DFT code", "cell": {"a": 4.472, "c": 5.946}, "sites": [["Te", "3a", 0.2642, 0, "1/3"]], "starting_structure": "a measured one from the Crystallography Open Database"}, "defect_in_r²SCAN+rVV10": {"supercell_vectors_Å": [[-13.417, 0.0, 0.0], [-6.708, -11.619, 0.0], [-6.708, 3.873, 11.891]], "the_16_nearest_atoms_from_the_guest_by_charge_Å": {"-1": [["Te", -1.85, 1.04, 1.92], ["Te", -1.86, -1.07, -1.92], ["Te", 0.27, 2.59, -1.85], ["Te", 0.32, -2.63, 1.82], ["Te", 2.6, 1.03, 1.95], ["Te", 2.56, -1.08, -1.99], ["Te", 2.07, 3.81, 0.03], ["Te", 2.08, -3.81, -0.04], ["Te", 4.36, -0.01, -0.01], ["Te", -1.88, 1.01, -3.97], ["Te", -1.9, -1.06, 3.95], ["Te", -4.55, 0.0, 0.0], ["Te", -2.39, -3.89, -0.01], ["Te", -2.4, 3.88, 0.03], ["Te", 2.53, -1.08, 3.94], ["Te", 2.54, 1.05, -3.97]]}}}, "notes": {"on all the methods": ["Charges from +1 to −1 were calculated, in a supercell of 54 atoms whose images lie 13.4 Å apart. There, at one mean-value k-point, away from Γ, VASP relaxed 15 defect structures with PBEsol, and then, with r²SCAN+rVV10, the best at each charge that the defect held. A relaxation stops, often at its first step in the second functional, once it is predicted to gain under 4 meV more in the first or 8 meV in the second (16 after its first step), and that gain is counted. One that runs out of steps may have up to 50 meV left. The size correction (after Kumagai and Oba) uses a static permittivity of 37 to 52 by axis. Across a direct gap of only 0.37 eV that permittivity may be too large, and so the correction too small. It may also be unconverged. Of the structures in PBEsol, 4 began from random distortions, at a charge of −1. Where PBEsol left other forms near the best there, the lowest few were relaxed in r²SCAN+rVV10 too. That stage found no clearly lower state that is counted.", "Only the nearest neighbours are listed, so longer bonds may be left out.", "Every value leaves out spin–orbit coupling, which in r²SCAN+rVV10 narrows the host's gap by 0.18 eV (56%).", "The host was relaxed with its symmetry kept. On a coarser k-mesh that both codes took, VASP's gap with the supercell's PAW files differs from our DFT code's in HSE06 by −0.056 eV (−9.1%), and in DD-RSH-CAM by −0.037 eV (−9.0%). The conduction-band bottom is set by our DFT code's gap, so depths below it from VASP's cells would change by as much against VASP's own.", "DD-RSH-CAM's share of exact exchange comes from the electronic permittivity in r²SCAN, and wasn't made self-consistent. Fitted to the screening in the random-phase approximation on r²SCAN's bands, its inverse range is 1.17 Å⁻¹.", "Spin–orbit coupling closes the host's gap in r²SCAN, or nearly does, and may invert its bands, so that gap's change may understate how far the edges move.", "The search can still miss a lower structure. In 91 settled defects of a random sample, twelve further random starting structures at each charge that they held lowered the least energy at some Fermi level by over 0.1 eV in 11, in r²SCAN's first supercell. The median of those falls was 0.4 eV (17% of the gap), and the largest 1.9 eV. Counting unstable charges too, 27 of 424 states fell by over 0.1 eV. This record's values include no such further random structures.", "To scale any error here, 0.1 eV is 16% of this crystal's gap in HSE06. The tests and other runs of ours that the methods' notes cite mostly used earlier builds of the programs."], "on r²SCAN+rVV10": ["Aligned by the mean electrostatic potential, HSE06's valence-band top lies 0.22 eV below r²SCAN+rVV10's, and its conduction-band bottom 0.10 eV above r²SCAN+rVV10's, whose gap is 0.29 eV with the supercell's settings. Unless it is said below, a deep level stays put while those edges move, so its depth changes by that edge's shift.", "With r²SCAN+rVV10, VASP also relaxed the states that are stable or nearly so in a larger supercell, of 117 atoms whose images lie 17.2 Å apart, and corrected them likewise. That changed their energies by +0.09 eV at −1. In that cell they and the perfect crystal were last relaxed with four k-points in place of one, which by itself changed their energies by up to 0.03 eV. The results include those changes, while the structures are the first cell's. Any other charge takes the change of the nearest one that was repeated. Counting from the valence-band top, the first cell alone gave (0/−1) shallow, under 0.01 eV from the valence-band top by a hydrogen-like model.", "The level (0/−1) is shallow: no deeper state of its hole was found by a search that began in PBEsol, and a hydrogen-like model with a calculated band mass of 0.23 free-electron masses binds it by under 0.01 eV.", "At a charge of −1, it has 6 Te at 2.86 to 3.42 Å, where Te had 4 Te at 2.85 to 3.50 Å.", "The chemical potentials rest on energies at 0 K in r²SCAN+rVV10, by our DFT code, of the elements, the host and any competing phases, each relaxed within its symmetry and searched for lower magnetic states in small cells. Those phases were picked from lists of known and predicted crystals by earlier calculations and learned potentials' estimates, so one may have been missed. Unmeasured cells that seem to be only the host with a little of the guest weren't counted."], "on HSE06": ["Our DFT code then relaxed the perfect cell and two of the defect's structures in HSE06, on the same lattice but without dispersion forces. The perfect cell's atoms moved by up to 0.03 Å, which gained 0.22 eV, and the defect's structures were given the same moves beforehand. The valence-band top and the gap of 0.61 eV are HSE06's by our DFT code for the crystal's own cell, whose atoms were relaxed likewise, but on a k-mesh and with its symmetry kept. That hardly changed the gap.", "At each structure's end our DFT code searched for a lower electronic state, with the net spin free. The atoms were held in that search, so it can miss a state that is lower only once they have moved. For the states that count it found none more than 0.03 eV lower.", "With r²SCAN+rVV10, VASP also relaxed the states that are stable or nearly so in a larger supercell, of 117 atoms whose images lie 17.2 Å apart, and corrected them likewise. That changed their energies by +0.09 eV at −1. In that cell they and the perfect crystal were last relaxed with four k-points in place of one, which by itself changed their energies by up to 0.03 eV. HSE06 wasn't run in that cell, and its energies at those charges are given the same changes. Any other charge takes the change of the nearest one that was repeated.", "As the Fermi level rises through the gap, the defect's charge goes from 0 to −1. (0/−1) is shallow: no deeper state of its hole was found, and a hydrogen-like model with a calculated band mass of 0.23 free-electron masses binds it by under 0.01 eV. No positive state was found to be stable in the gap.", "Counting from the valence-band top, the study from r²SCAN+rVV10's energies, in the same gap, has (0/−1) shallow, under 0.01 eV from the valence-band top by a hydrogen-like model.", "At a charge of −1, it has 6 Te at 2.84 to 3.44 Å, where Te had 4 Te at 2.81 to 3.53 Å.", "The defect's own relaxation in HSE06 gained 0.02 eV at 0 and 0.02 eV at −1.", "A shallow level's depth isn't the hybrid's own, since the model takes the mass and permittivity that the study in r²SCAN used."], "on DD-RSH-CAM": ["Our DFT code then relaxed the perfect cell and two of the defect's structures in DD-RSH-CAM, on the same lattice but without dispersion forces. The perfect cell's atoms moved by up to 0.01 Å, which gained 0.02 eV, and the defect's structures were given the same moves beforehand. The valence-band top and the gap of 0.41 eV are DD-RSH-CAM's by our DFT code for the crystal's own cell, whose atoms were relaxed likewise, but on a k-mesh and with its symmetry kept. That hardly changed the gap. DD-RSH-CAM's share of exact exchange falls from 100% at short range to 3% at long range, which is the inverse of the crystal's electronic permittivity, and is half way between at 0.4 Å.", "At each structure's end our DFT code searched for a lower electronic state, with the net spin free. The atoms were held in that search, so it can miss a state that is lower only once they have moved. For the states that count it found none more than 0.03 eV lower.", "With r²SCAN+rVV10, VASP also relaxed the states that are stable or nearly so in a larger supercell, of 117 atoms whose images lie 17.2 Å apart, and corrected them likewise. That changed their energies by +0.09 eV at −1. In that cell they and the perfect crystal were last relaxed with four k-points in place of one, which by itself changed their energies by up to 0.03 eV. DD-RSH-CAM wasn't run in that cell, and its energies at those charges are given the same changes. Any other charge takes the change of the nearest one that was repeated.", "As the Fermi level rises through the gap, the defect's charge goes from 0 to −1. (0/−1) is shallow: no deeper state of its hole was found, and a hydrogen-like model with a calculated band mass of 0.23 free-electron masses binds it by under 0.01 eV. No positive state was found to be stable in the gap.", "Counting from the valence-band top, the study from r²SCAN+rVV10's energies, in HSE06's gap of 0.6 eV, has (0/−1) shallow, under 0.01 eV from the valence-band top by a hydrogen-like model.", "At a charge of −1, it has 6 Te at 2.86 to 3.43 Å, where Te had 4 Te at 2.84 to 3.51 Å.", "The defect's own relaxation in DD-RSH-CAM gained 0.01 eV at 0 and 0.01 eV at −1.", "A shallow level's depth isn't the hybrid's own, since the model takes the mass and permittivity that the study in r²SCAN used."]}, "run_times": ["HSE06 single point, with a search for lower states, in our DFT code (54 atoms): 252 s on 8 vCPUs (AMD EPYC).", "HSE06 relaxation, with a search for lower states, in our DFT code, 3 runs (54 atoms): 160 to 2,942 s each on 8 vCPUs (AMD EPYC, Intel Xeon).", "HSE06 band edges of the host in our DFT code (3 atoms): 9 s on 16 vCPUs (AMD EPYC).", "HSE06 relaxation of the host's own cell in our DFT code (3 atoms): 12 s on 8 vCPUs (AMD EPYC).", "HSE06 band edges of the host in our DFT code (3 atoms): 63 s on 8 vCPUs (Intel Xeon).", "DD-RSH-CAM single point, with a search for lower states, in our DFT code (54 atoms): 243 s on 8 vCPUs (AMD EPYC).", "DD-RSH-CAM relaxation, with a search for lower states, in our DFT code, 3 runs (54 atoms): 185 to 2,248 s each on 8 vCPUs (AMD EPYC, Intel Xeon).", "DD-RSH-CAM band edges of the host in our DFT code (3 atoms): 8 s on 16 vCPUs (AMD EPYC).", "DD-RSH-CAM relaxation of the host's own cell in our DFT code (3 atoms): 31 s on 8 vCPUs (Intel Xeon).", "DD-RSH-CAM band edges of the host in our DFT code (3 atoms): 37 s on 8 vCPUs (AMD EPYC).", "HSE06 single point of a reference in our DFT code, 2 runs (2 to 3 atoms): 18 to 22 s each on 8 vCPUs (AMD EPYC).", "r²SCAN+rVV10 single point, with a search for lower states, in our DFT code, 2 runs (54 atoms): 67 to 112 s each on 8 vCPUs (AMD EPYC, Intel Xeon).", "r²SCAN+rVV10 single point of a reference in our DFT code, 2 runs (2 to 3 atoms): 5 to 11 s each on 8 vCPUs (AMD EPYC, Intel Xeon)."]}